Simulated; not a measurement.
{"formula": "C3H16F7N", "space_group": "P6_3", "property": "Bader charges", "method": {"name": "r²SCAN+rVV10, with Bader's analysis of the density", "program": "our DFT code", "known_error": "In our tests on over 100 crystals, our DFT code's and VASP's mean charges of an element differed by 0.01 e in the median, and by about 0.3 e at most, in perchlorates, where our DFT code's match a calculation with all the electrons."}, "notes": ["Sites are numbered by element in the order of the structure's list, and are given only where an element's atoms differ by 0.05 e or more.", "A Bader charge is not an oxidation state: in a salt it's usually smaller, and in an alloy it also counts how the atoms share the space.", "Our own script averages the atoms' charges, and gives any maximum of the density on a bond between two like atoms of a non-metal or metalloid to those atoms.", "The remaining notes are on the crystal's structure and ground state.", "In a crystal of molecules, the gap in r²SCAN+rVV10 was typically 35 to 45% narrower than by G₀W₀ in our tests."], "caution": "The crystal's structure or ground state is in some doubt; see the notes after the results.", "structure": {"cell": {"a": 9.689, "c": 5.627}, "sites": [["C", "6c", 0.1717, 0.5432, 0], ["H", "2b", "1/3", "2/3", 0.7379], ["H", "6c", 0.0101, 0.1378, 0.4197], ["H", "6c", 0.0853, 0.5696, 0.9214], ["H", "6c", 0.1508, 0.4272, 0.9426], ["H", "6c", 0.1684, 0.5486, 0.1927], ["H", "6c", 0.1903, 0.815, 0.5045], ["N", "2b", "1/3", "2/3", 0.92], ["F", "2a", 0, 0, 0.3419], ["F", "6c", 0.0164, 0.2386, 0.476], ["F", "6c", 0.1753, 0.7102, 0.5251]], "relaxed_in": "r²SCAN+rVV10", "starting_structure": "a calculated one from the Materials Project"}, "values": {"mean_charges_e": {"C": 0.26, "H": 0.36, "N": -1.08, "F": -0.78}, "charges_of_unlike_sites_e": {"H1": 0.5, "H2": 0.75, "H3": 0.09, "H4": 0.08, "H5": 0.09, "H6": 0.75}, "mean_basin_volumes_Å3": {"C": 9.4, "H": 3.9, "N": 8.3, "F": 18.2}}, "ground_state": {"method": "r²SCAN+rVV10", "program": "our DFT code", "energy_above_hull_meV_per_atom": 53, "magnetic_order": "none"}, "notes_on_the_results": {"notes": ["The remaining notes are on the crystal's structure and ground state.", "The crystal's relaxation moved far from the starting structure."]}, "run_times": {"this_property": ["Our DFT code, r²SCAN+rVV10 single point with Bader charges (54 atoms, 112 k-points): 17 s on 16 vCPUs (AMD EPYC)."]}}